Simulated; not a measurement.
{"formula": "CuGa5Te8", "space_group": "C2", "property": "spin–orbit splittings at the band edges", "method": {"name": "r²SCAN with spin–orbit coupling", "program": "dft", "known_error": "In our tests on 11 semiconductors with no atom heavier than tellurium, r²SCAN's split-off energies were typically 5% under the measured ones (in Carrier and Wei, arXiv:cond-mat/0403409), while its gaps are usually too narrow, and its spin splittings have had only one test against measurement (Sakano et al., arXiv:1205.3005)."}, "notes": ["The bands, and so the gap, were made self-consistent with spin–orbit coupling, with no atom moved.", "Coordinates of k are in the reciprocal axes of the conventional cell.", "The remaining notes are on the crystal's structure and ground state.", "The ground state's two gaps alone don't show whether spin–orbit coupling has inverted the bands.", "r²SCAN+rVV10 puts Cu's and Ag's filled d levels too high, so such a compound's gap is typically 0.6 to 1.1 eV too narrow, and can close.", "With spin–orbit coupling a gap in r²SCAN+rVV10 is usually too narrow, unless the bands are inverted, so it needn't be nearer the real one than the gap without."], "caution": "Some of these results are doubtful; see the notes after them.", "structure": {"cell": {"a": 8.399, "b": 11.806, "c": 8.395, "beta": 89.92}, "sites": [["Cu", "2a", 0, 0, 0], ["Ga", "2a", 0, 0.4889, 0], ["Ga", "2b", 0, 0.0103, 0.5], ["Ga", "2b", 0, 0.4992, 0.5], ["Ga", "4c", 0.2368, 0.2496, 0.7531], ["Te", "4c", 0.0123, 0.6337, 0.7523], ["Te", "4c", 0.0224, 0.1303, 0.2427], ["Te", "4c", 0.2417, 0.8684, 0.9858], ["Te", "4c", 0.2468, 0.8667, 0.5192]], "relaxed_in": "r²SCAN+rVV10", "starting_structure": "a guess, made by putting other elements into another crystal's structure, and relaxing or resizing it with learned potentials"}, "values": {"r²SCAN_gap_without_the_coupling_eV": 0.4, "r²SCAN_gap_with_the_coupling_eV": 0.25, "valence_top_at": "near k = (0, 0, 0.01)", "conduction_bottom_at": "near k = (0, 0, 0.01)", "valence_split_off_energy_eV": 0.52, "valence_spin_splitting_meV": 0, "valence_spin_splitting_coefficient_α_eV_Å": 0.19, "conduction_spin_splitting_meV": 6, "conduction_spin_splitting_coefficient_α_eV_Å": 0.43}, "ground_state": {"method": "r²SCAN+rVV10", "program": "dft", "energy_above_hull_meV_per_atom": 0, "magnetic_order": "none"}, "notes_on_the_results": {"notes": ["In so narrow a gap the coupling may have inverted the bands, which this calculation doesn't check.", "r²SCAN's gap with the coupling, 0.25 eV, is well under HSE06's with spin–orbit coupling, 0.62, which can make the spin splittings many times too large.", "Without the coupling, the valence edge at Γ has three levels within 129 meV. With it, the second pair of levels there lies 79 meV lower than the first, and the third 563 meV lower. That fits one threefold level which the crystal field has split, with a split-off energy of 515 meV, though the levels' orbitals weren't examined.", "Without the coupling, the conduction edge isn't a threefold level that lies clear of the other bands, so it gets no split-off energy.", "Spins at the valence edge: the band's two branches lie within 1 meV of each other. Near Γ they part by 2αk, with a linear coefficient α of 0.19 eV Å along [3 0 1], 0.14 along [0 1 0], and 0.09 at right angles to both. The spins mix Rashba's pattern with a radial one. Their component along any one axis makes up at most 81% of their squared length, with each direction of k weighted by its splitting squared. But the spin–orbit field that splits the branches keeps less to one axis than the spins do, since they follow it more fully along some axes than along others. The field's share, which is the largest α² over the sum of α² along α's three principal axes, is 56%, and counts as the overall share. Rashba's pattern makes up 15% of the spins' squared length, with the same weights.", "Spins at the conduction edge: the band's two branches lie 5.6 meV apart. The edge lies 0.007 Å⁻¹ from Γ, where time reversal makes them meet, and 1.3 meV lower than the band there. Near Γ they part by 2αk, with a linear coefficient α of 0.43 eV Å roughly along [0 0 1], 0.06 along [0 1 0], and next to nothing at right angles to both. The spins keep mostly to one axis, roughly along [1 0 0]. Their component along it makes up 98% of their squared length, with each direction of k weighted by its splitting squared. Rashba's pattern makes up 49% of the spins' squared length, with the same weights.", "The remaining notes are on the crystal's structure and ground state.", "An estimate puts this formula's other structure higher. It rests on a stored DFT result in the DFT code's r²SCAN, shifted by a fit to the scale of the DFT code's r²SCAN+rVV10. Only the shift depends on a structure that a learned potential relaxed."]}, "run_times": {"this_property": ["r²SCAN single point (14 atoms, 24 k-points): 14 s on 4 vCPUs (AMD EPYC).", "r²SCAN single point (14 atoms, 5×5×5 k-mesh): 16 s on 16 vCPUs (AMD EPYC).", "r²SCAN single point with band energies, 2 runs (14 atoms, 63 k-points): 15 s (bands at 18 k-points) and 39 s (bands at 113 k-points) on 16 vCPUs (AMD EPYC).", "r²SCAN+SOC single point with band energies (14 atoms, 45 k-points, with a search for the band edges over many further k-points): 1.8 min on 16 vCPUs (AMD EPYC).", "Together these used 48 vCPU-minutes."]}}